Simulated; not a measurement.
{"formula": "BaCuF5", "space_group": "Imma", "property": "electric field gradients and quadrupole couplings", "method": {"name": "r²SCAN", "program": "dft", "known_error": "In our tests on 74 crystals, none a known magnet or with a U, 83 quadrupole couplings lay typically 10% from the measured ones, but small ones can be far off, and in four salts with nearly degenerate d orbitals Fe's Mössbauer splittings were mostly 1.6 to 3 times too large."}, "notes": ["The gradients are for atoms at rest. Vzz is the tensor's principal value of largest size. A coupling is the size of eQVzz/h, for the isotope's tabulated quadrupole moment Q (Stone, IAEA, INDC(NDS)-0833, 2021). A site's number counts its element's sites in the structure's order.", "The gradients are those of the magnetic state, whose order, uneven filling of the orbitals or slight distortion can give a site a gradient or an asymmetry that the structure's symmetry forbids. Where it makes a site's atoms differ, the largest is given. An NQR line leaves out the hyperfine field of that order, which would split it.", "The remaining notes are on the crystal's structure and ground state.", "r²SCAN can choose the wrong magnetic order, or give one to a crystal that really has none."], "caution": "Some of these results are doubtful; see the notes after them.", "values": {"sites": {"Ba": {"Vzz_1e21_V_per_m2": -6.57, "asymmetry": 0.89, "isotope": "137Ba", "quadrupole_coupling_size_MHz": 37.5, "highest_NQR_line_MHz": 21.1}, "Cu": {"Vzz_1e21_V_per_m2": 7.66, "asymmetry": 0.01, "Vzz_axis": "towards a neighbouring F", "isotope": "63Cu", "quadrupole_coupling_size_MHz": 40.7, "highest_NQR_line_MHz": 20.4}, "F1": {"Vzz_1e21_V_per_m2": 18.4, "asymmetry": 0.2}, "F2": {"Vzz_1e21_V_per_m2": 13.8, "asymmetry": 0.31}, "F3": {"Vzz_1e21_V_per_m2": 14.1, "asymmetry": 0.26}}}, "structure": {"cell": {"a": 7.636, "b": 7.498, "c": 7.449}, "sites": [["Ba", "4e", 0, 0.25, 0.4646], ["Cu", "4a", 0, 0, 0], ["F", "4e", 0, 0.25, 0.0639], ["F", "8f", 0.245, 0, 0], ["F", "8h", 0, 0.0433, 0.7535]], "relaxed_in": "r²SCAN", "starting_structure": "a calculated one from the Alexandria database"}, "ground_state": {"method": "r²SCAN", "program": "dft", "energy_above_hull_meV_per_atom": 48, "magnetic_order": "antiferromagnetic"}, "notes_on_the_results": {"notes": ["Among the atoms of Cu, Vzz lies along 2 different directions.", "By Löwdin's projections, Cu's d orbitals hold 8.77 electrons, and dxy + dx²−y² − (dxz + dyz)/2 − dz² is +0.05, with z along the axis of Vzz. These counts move charge from anions to cations, so they compare only between sites with like neighbours, and to about 0.03 electron. A positive imbalance makes Vzz more positive, but uneven p orbitals, which aren't counted, often outweigh it.", "Where the asymmetry is near 1, Vzz's sign and axis say little.", "The remaining notes are on the crystal's structure and ground state.", "Another structure of this formula, one built by analogy with a form of CuMgF₅, in space group P-1, lies 24 meV per atom below the crystal.", "Without a U, the gap in r²SCAN of a compound with moments on an open d shell can be several times too narrow."]}, "run_times": {"this_property": ["r²SCAN single point with electric field gradients (14 atoms, 192 k-points, spin-polarised): 21 s on 16 vCPUs (AMD EPYC).", "r²SCAN single point (14 atoms, 192 k-points, spin-polarised): 30 s on 16 vCPUs (AMD EPYC).", "Together these used 14 vCPU-minutes."]}}